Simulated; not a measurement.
{"formula": "YCrS3", "space_group": "Pnma", "property": "effective masses", "method": {"name": "r²SCAN without spin–orbit coupling or phonons, as the bare bands' conductivity masses, averaged over each edge's carriers at 300 K", "program": "The DFT code and BoltzTraP2 26.3.1", "known_error": "We have no test on magnets or on bands as narrow as its holes', whose masses depend strongly on the functional, and whose real carriers often hop as small polarons."}, "notes": ["A carrier's mass is the harmonic mean over directions.", "The distance to the next band is the least at one k-point, among the states within 0.1 eV of the edge.", "A density-of-states mass is that of one band with both spins which would hold as many carriers.", "The moments are held in their order, which a real crystal may have lost at 300 K. Another order, even of nearly the same energy, can halve or double a heavy mass.", "Coordinates of k are in the reciprocal axes of the conventional cell.", "The remaining notes are on the crystal's structure and ground state.", "r²SCAN can choose the wrong magnetic order, or give one to a crystal that really has none."], "caution": "The crystal's structure or ground state is in some doubt; see the notes after the results.", "values": {"electron_mass_mₑ": 0.99, "electron_masses_by_direction_mₑ": {"along a": 0.66, "along c": 0.77, "along b": 4.6}, "electron_density_of_states_mass_mₑ": 0.85, "effective_density_of_conduction_states_at_300_K_per_cm3": 2e+19, "conduction_bottom_at": "Γ", "distance_to_the_next_conduction_band_of_its_spin_eV": 0.0, "distance_to_the_conduction_bottom_of_the_other_spin_eV": 0.86, "hole_mass_mₑ": 3.1, "hole_masses_by_direction_mₑ": {"along b": 1.8, "along a": 4.5, "along c": 5.1}, "hole_density_of_states_mass_mₑ": 3.6, "effective_density_of_valence_states_at_300_K_per_cm3": 1.7e+20, "valence_top_at": "near k = (0.21, 0, 0)", "distance_to_the_next_valence_band_of_its_spin_eV": 0.0, "distance_to_the_valence_top_of_the_other_spin_eV": 0.02}, "structure": {"cell": {"a": 6.785, "b": 9.063, "c": 6.201}, "sites": [["Y", "4c", 0.1023, 0.25, 0.4594], ["Cr", "4a", 0, 0, 0], ["S", "4c", 0.4679, 0.25, 0.6268], ["S", "8d", 0.1876, 0.5582, 0.6778]], "relaxed_in": "r²SCAN", "starting_structure": "a calculated one from the Alexandria database"}, "ground_state": {"method": "r²SCAN", "program": "dft", "energy_above_hull_meV_per_atom": 19, "magnetic_order": "ferromagnetic", "kind_of_order_is_decided_in_this_method": false}, "notes_on_the_results": {"notes": ["The valence band comes within 0.02 eV of its top at Γ too.", "The remaining notes are on the crystal's structure and ground state.", "The magnetic order is undecided, since the lowest states are too close to rank with confidence.", "The gap depends on the order: in r²SCAN and on the same k-points, another state, with opposed spins and no net moment, has a gap that is 0.23 eV wider.", "Without a U, the gap in r²SCAN of a compound with moments on an open d shell can be several times too narrow."]}, "run_times": {"this_property": ["r²SCAN single point with band energies, 7 runs (20 atoms, 96 k-points, spin-polarised): from 13 s (bands at 1 k-point) to 57 s (bands at 320 k-points) on 16 vCPUs (AMD EPYC), summing to 4.4 min.", "BoltzTraP2, band interpolation and Boltzmann transport (20 atoms, 13 bands, 561 irreducible k-points): 15 s on 4 vCPUs (AMD EPYC).", "Together these used 71 vCPU-minutes."]}}